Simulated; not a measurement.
{"formula": "CsAgMnCl4", "space_group": "P2_1/m", "property": "magnetocrystalline anisotropy and orbital moments", "method": {"name": "r²SCAN with spin–orbit coupling, in the projected form, by second variation", "program": "dft", "known_error": "On insulators with first-row d³ or high-spin d⁵ ions in our tests, it missed the measured anisotropy by up to 0.35 meV per magnetic atom. On eight of those in the DFT code, second variation missed by up to 0.13 meV, which was half of that crystal's measured value, and gave the wrong sign for one with a tiny anisotropy. r²SCAN has no unique form for spins that can tilt. On 60 random magnets with small cells, in the DFT code but with older PAW data and coarser k-meshes, the spin–orbit part in its multicollinear form, which we trust less, differed from the projected form's by a median of 21%, and had the other sign for 6. In the projected form, second variation came within 10% of self-consistent runs for 56 of the 58 of those that had both."}, "notes": ["The anisotropy is for 0 K, and includes the dipolar energy. We haven't tested the orbital moments against measurements.", "An element's sites are numbered as they come in the structure.", "The remaining notes are on the crystal's structure and ground state.", "In our tests on five chlorides and bromides, the gap in r²SCAN with a U was up to 1.5 eV too narrow.", "r²SCAN+U+rVV10 can choose the wrong magnetic order, or give one to a crystal that really has none."], "caution": "Some of these results are doubtful; see the notes after them.", "values": {"anisotropy_constant_MJ_per_m3": 0.0073, "anisotropy_energy_meV_per_magnetic_atom": 0.0089, "easy_axis": "b", "hard_axis": "[0.32 0 1]", "direction_is_clear_of_the_known_error": false, "orbital_moments_μB": {"spins along b": {"Mn": 0.005}, "spins along [1 0 0.02]": {"Mn": 0.005}}}, "structure": {"cell": {"a": 6.171, "b": 7.1, "c": 9.223, "beta": 103.97}, "sites": [["Cs", "2e", 0.2686, 0.25, 0.4209], ["Ag", "2e", 0.633, 0.25, 0.983], ["Mn", "2e", 0.1361, 0.25, 0.8171], ["Cl", "2e", 0.0602, 0.25, 0.0528], ["Cl", "2e", 0.8315, 0.25, 0.608], ["Cl", "4f", 0.3843, -0.0001, 0.7884]], "relaxed_in": "r²SCAN+U+rVV10 (U = 1.7 eV on Mn)", "starting_structure": "a calculated one from the Alexandria database"}, "ground_state": {"method": "r²SCAN+U+rVV10", "program": "dft", "energy_above_hull_meV_per_atom": 78, "magnetic_order": "antiferromagnetic"}, "notes_on_the_results": {"notes": ["In the calculated order, spins are opposed in all of the Mn–Mn pairs at 5.43 Å and in all at 6.07 Å. The real crystal's pattern can be another.", "Spin–orbit coupling is added to the collinear state by second variation. In r²SCAN the spin moments within atomic spheres are Mn ±4.24, Cl1 ±0.04, Cl2 ±0.05, Cl3 ±0.05 μB. This calculation leaves out the U, so its moments and gap differ from the ground state's. Without spin–orbit coupling, and on a rough k-mesh, the gap is about 3.5 eV.", "The easiest direction comes out as b. Spins along [1 0 0.02] cost 0.0089 meV per magnetic atom more, and along [0.32 0 1], the hardest, 0.0703. The barrier between the first two is K = 0.0073 MJ/m³. K is less than semilocal functionals usually miss by in an insulator, so which direction is easier isn't settled.", "In meV per magnetic atom, the energy along [1 0 0.02] less that along b is made of +0.0222 from spin–orbit coupling in second variation and −0.0133 from the dipolar fields between the atoms (without a sample's shape). Half the change in each element's spin–orbit energy is Cs −0.0021, Ag −0.0082, Mn +0.0167, Cl +0.0155. That splits what two elements cause together equally between them, and would add up to the first part if second order were exact.", "Orbital moments are means over a site's atoms, projected on orthogonalised (Löwdin) atomic orbitals, in second variation, and positive where parallel to the atom's spin.", "The dipolar part is summed over the spin density of the run without spin–orbit coupling. It leaves out each atom's field on itself, taking an atom to be all the points that lie nearest to it. With touching spheres as the atoms, it would be −0.0093 meV per magnetic atom, in place of −0.0133.", "In its projected form, r²SCAN sees the spin density only along the direction that is being tested, so a tilt of the spins away from that direction has no exchange field.", "The finest k-mesh has 192 points, with a smearing of 0.05 eV. The directions are compared by their free energies at that smearing. The PAW data and the cutoff, of 528 eV, are the defaults of the DFT code."]}, "run_times": {"this_property": ["r²SCAN single point (14 atoms, 24 k-points, spin-polarised): 32 s on 4 vCPUs (Intel Xeon).", "NumPy and SciPy, dipolar sum over the spin density: 20 s on 4 vCPUs (Intel Xeon).", "r²SCAN single point with force-theorem magnetic anisotropy, continued from the converged state, 2 runs (14 atoms, 24 k-points, spin-polarised): 84 s and 4.1 min (192-point k-mesh for the non-self-consistent bands) on 4 vCPUs (Intel Xeon).", "Together these used 25 vCPU-minutes."]}}